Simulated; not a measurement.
{"formula": "InAlP2", "space_group": "I-42d", "property": "Raman spectrum", "method": {"name": "harmonic modes at Γ, from force constants, Born charges and Raman tensors by perturbation theory in r²SCAN, with Placzek's formula for a powder's areas at 532 nm and 300 K, off resonance", "program": "The DFT code, with our own scripts for the modes, their symmetries and their areas", "known_error": "In our tests on 40 insulators, half of 110 measured Raman lines were met within 1.4%, and nine in ten within 7%; the line of largest area was the one that is measured strongest in 8 of 10 crystals (whose spectra we took from memory), and no efficiency was set against a measured one."}, "notes": ["Strongest means of largest area. Widths aren't calculated, and a narrow line may stand taller.", "Only a few kinds of bond are examined in naming a mode's motion, so it may also stretch others.", "The remaining notes are on the crystal's structure and ground state.", "The gap in r²SCAN is typically 20 to 30% too narrow, by our tests."], "caution": "Some of these results are doubtful; see the notes after them.", "values": {"lines_allowed_by_symmetry": 13, "strongest_line_cm-1": 312, "strongest_line_percent_of_area": 49, "strongest_line_efficiency_1e-9_per_cm_per_sr": 970, "total_efficiency_1e-9_per_cm_per_sr": 2000, "lines": [{"frequency_cm-1": 86, "symmetry": "E", "area_percent_of_strongest": "<1", "kinetic_energy_and_motion": "In 81%, P 15%"}, {"frequency_cm-1": 106, "symmetry": "B1", "area_percent_of_strongest": "<1", "kinetic_energy_and_motion": "In 83%"}, {"frequency_cm-1": 125, "symmetry": "B2", "area_percent_of_strongest": 25, "kinetic_energy_and_motion": "Al 36%, In 32%, P 31%"}, {"frequency_cm-1": 164, "symmetry": "E", "area_percent_of_strongest": 1, "kinetic_energy_and_motion": "Al 41%, P 37%, In 23%"}, {"frequency_cm-1": 248, "symmetry": "E", "area_percent_of_strongest": 3, "kinetic_energy_and_motion": "P 38%, Al 37%, In 26%"}, {"frequency_cm-1": 296, "symmetry": "B1", "area_percent_of_strongest": "<1", "kinetic_energy_and_motion": "P 47%, Al 36%, In 17%"}, {"frequency_cm-1": 312, "symmetry": "E", "area_percent_of_strongest": 27, "kinetic_energy_and_motion": "P 86%"}, {"frequency_cm-1": 312, "symmetry": "A1", "area_percent_of_strongest": 100, "kinetic_energy_and_motion": "P 100%"}, {"frequency_cm-1": 324, "symmetry": "B2", "area_percent_of_strongest": 33, "kinetic_energy_and_motion": "P 85%"}, {"frequency_cm-1": 389, "symmetry": "E", "area_percent_of_strongest": 9, "kinetic_energy_and_motion": "Al 55%, P 44%; stretches Al–P"}, {"frequency_cm-1": 414, "symmetry": "B1", "area_percent_of_strongest": 3, "kinetic_energy_and_motion": "Al 57%, P 43%; stretches Al–P"}, {"frequency_cm-1": 422, "symmetry": "E", "area_percent_of_strongest": "<1", "kinetic_energy_and_motion": "Al 51%, P 49%; stretches Al–P"}, {"frequency_cm-1": 439, "symmetry": "B2", "area_percent_of_strongest": "<1", "kinetic_energy_and_motion": "P 53%, Al 47%; stretches Al–P"}], "optical_modes_by_where_symmetry_allows_them": {"Raman": "A1 + 3B1", "Raman and infrared": "3B2 + 6E", "neither Raman nor infrared": "2A2"}, "mean_electronic_permittivity": 8.36}, "structure": {"cell": {"a": 5.691, "c": 11.327}, "sites": [["In", "4a", 0, 0, 0], ["Al", "4b", 0, 0, 0.5], ["P", "8d", 0.2773, 0.25, 0.125]], "relaxed_in": "r²SCAN", "starting_structure": "a calculated one from the Alexandria database"}, "ground_state": {"method": "r²SCAN", "program": "dft", "energy_above_hull_meV_per_atom": 0, "magnetic_order": "none"}, "notes_on_the_results": {"notes": ["A spectrum might not resolve the strongest and the line at 312.2 cm⁻¹. As one line, they would have an efficiency of 1236 × 10⁻⁹ per cm and steradian, but only vibrations that symmetry makes equal count as one line here.", "In the vibration at 312 cm⁻¹, with the largest move of an atom taken as 0.1 Å, the first-order changes of length include +0.05 Å for Al–P (2.37 Å long) and −0.06 Å for In–P (2.55 Å long).", "With a least direct gap of only 2.00 eV in r²SCAN, the Raman strengths are rough, and in our test a gap of 1.2 eV gave ZnO the wrong strongest line. They grow fast as a gap narrows, so any error in the gap shows in them, and a laser of 2.33 eV that is near the real gap, or above it, gives other strengths, by resonance.", "Polar modes are given at their transverse frequencies, with only the Raman area that is scattered within about 15 cm⁻¹ of those. Their longitudinal and oblique waves scatter at other frequencies, up to 471 cm⁻¹, and are left out of the lines, the total and the shares.", "A separate calculation of its harmonic spectrum, by frozen waves, found no imaginary mode at its own wavevectors."]}, "run_times": {"this_property": ["r²SCAN DFPT Γ-point phonons, permittivity and Born charges with their ground state (8 atoms, 75 k-points, 7×7×7 k-mesh for the density and further k-points of its own for the field's response): 26 s on 16 vCPUs (AMD EPYC).", "r²SCAN DFPT Raman tensors and χ⁽²⁾ with their ground state (8 atoms, 4×4×4 k-mesh, 8×8×8 k-mesh for the density and further k-points of its own for the field's response): 1.7 min on 16 vCPUs (AMD EPYC).", "Together these used 34 vCPU-minutes."]}}